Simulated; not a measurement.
{"formula": "CaS", "space_group": "Fm-3m", "property": "point defect", "of": {"defect": "Yb on Ca's site"}, "method": {"name": "r²SCAN supercell at one k-point, searched from several starting structures in PBEsol, corrected for its size, and set against HSE06's band edges", "program": "VASP 6.6.1, with our DFT code for the band edges and the permittivity, and pydefect 0.10.1 for the correction", "known_error": "Levels of a 4f shell weren't checked against measurement, but in r²SCAN Eu's lay 1.1 and 2.9 eV nearer the valence band, in two crystals, than an empirical model of spectra puts them; formation energies were 0.5 eV off for Schottky and Frenkel pairs, nearly all in halides, and a like calculation of neutral oxygen vacancies was 0.8 eV off."}, "notes": ["An electron that might trap itself beside it wasn't sought. Only the nearest neighbours are listed, so longer bonds may be left out.", "The remaining notes are on the crystal's structure and ground state.", "The gap in r²SCAN is typically 20 to 30% too narrow, by our tests."], "caution": "Some of these results are doubtful; see the notes after them.", "values": {"stable_charges": null, "transition_levels": null, "formation_energy_with_fermi_level_at_valence_band_top_eV": null, "formation_energy_with_fermi_level_in_mid_gap_eV": null}, "structure": {"cell": {"a": 5.696}, "sites": [["Ca", "4a", 0, 0, 0], ["S", "4b", 0.5, 0.5, 0.5]], "relaxed_in": "r²SCAN", "starting_structure": "a measured one from the Crystallography Open Database"}, "ground_state": {"method": "r²SCAN", "program": "our DFT code", "energy_above_hull_meV_per_atom": 0, "magnetic_order": "none"}, "notes_on_the_results": {"notes": ["Charges from +2 to −2 were calculated, in a supercell of 54 atoms whose images lie 12.1 Å apart. There, at one mean-value k-point, away from Γ, VASP relaxed 15 defect structures with PBEsol, and then, with r²SCAN, the best at each charge that the defect held. A relaxation stops, often at its first step in the second functional, once it is predicted to gain under 4 meV more in the first or 8 meV in the second, and that gain is counted. One that runs out of steps may have up to 50 meV left. The size correction (after Kumagai and Oba) uses a static permittivity of 10.8.", "The band edges are HSE06's, by our DFT code, 3.4 eV apart. Aligned by the mean electrostatic potential, HSE06's valence-band top lies 0.39 eV below r²SCAN's, and its conduction-band bottom 0.22 eV above r²SCAN's, whose gap is 2.81 eV with the supercell's settings. Unless it is said below, a deep level stays put while those edges move, so its depth changes by that edge's shift.", "The defect's levels aren't settled, since at a charge of +2 and +1 a run didn't finish or didn't settle.", "The study goes on without counting those runs of the defect, so none of the numbers below is settled. That leaves no calculated state at a charge of +2, though one there may be stable. It may lie far lower, so any formation energy below may be far too high, and any charge beyond those that were calculated is a guess. As the Fermi level rises through the gap, the defect's charge goes from +1 to 0. (+1/0) lies 1.58 eV above the valence-band top and 1.84 eV below the conduction-band bottom.", "At a charge of 0, it has 6 S at 2.81 Å, where Ca had 6 S at 2.85 Å. At a charge of +1, with one unpaired electron and 82% of the atoms' spin on one Yb, it has 6 S at 2.75 Å, where Ca had 6 S at 2.85 Å.", "Formation energy, not settled: 0.05 eV with the Fermi level in mid-gap (−1.53 eV at the valence-band top and 0.05 eV at the conduction-band bottom), under the conditions of growth that favour the defect most, with chemical potentials, counted from the elements at 0 K, of −3.75 eV for Yb and −3.74 eV for Ca, in equilibrium with solid YbS from the Materials Project. Where the energy is below zero, the defect would form until it had moved the Fermi level.", "At a charge of +1 the defect can capture an electron from the conduction-band bottom, which frees 1.84 eV. Its luminescence isn't settled, since its levels aren't, so these numbers are only for information. The atoms then move, by 1.2 amu^½ Å in mass-weighted distance, and give 0.43 eV to phonons, so the emission peaks at 1.41 eV. Of that relaxation, 0.22 eV is the correction for the cell's size, mostly for the ions' polarisation beyond it. The motion and its forces are only those within the cell. By the forces that set off that motion, the phonons' mean energy is 35 meV, and so the Huang–Rhys factor is 12. That makes the band 0.29 eV wide at half its height in the cold, and 0.37 eV at 300 K. The two states' parabolas cross 1.2 eV up, which is the classical barrier to capture without light. Any error in HSE06's gap passes into these energies.", "At a charge of +2 and +1 at least one starting structure didn't settle, or rearranged the whole cell, and is left out. Where Yb has a partly filled d or f shell, its levels are less sure, since r²SCAN misplaces such a shell. Spin–orbit coupling is left out, though it is strong in the f shell of Yb."]}, "run_times": {"this_property": ["Our DFT code, r²SCAN single point (2 atoms, 6×6×6 k-mesh): 4 s on 4 vCPUs (AMD EPYC).", "Our DFT code, HSE06 single point (2 atoms, 6×6×6 k-mesh): 4 s on 16 vCPUs (AMD EPYC).", "Our DFT code, r²SCAN single point with band energies (2 atoms, 7×7×7 k-mesh, bands at 4 k-points): 4 s on 4 vCPUs (AMD EPYC).", "Our DFT code, r²SCAN DFPT Γ-point phonons, permittivity and Born charges with their ground state (2 atoms, 6×6×6 k-mesh, further k-points of its own for the field's response): 8 s on 4 vCPUs (AMD EPYC).", "pydefect, finite-size charge corrections, 13 runs: 1 to 3 s each on 4 vCPUs, summing to 29 s.", "Its runs, timed or not, include those on the perfect crystal, and any on an element, but not those behind its hull of competing phases."]}}